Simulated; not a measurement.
{"formula": "La3AsO3", "space_group": "C2/m", "property": "lattice thermal conductivity", "of": {"temperature_K": 300}, "method": {"name": "the phonons' Boltzmann equation with three-phonon, four-phonon and isotope scattering, and wave-like tunnelling between branches, on forces from r²SCAN", "program": "The DFT code, phono3py 4.13 and FourPhonon 1.3, with our own scripts for the force constants", "known_error": "In our test of r²SCAN near 300 K on 44 crystals that are bonded in three dimensions, it lay typically 13% above single crystals' measured values and 50% above polycrystals', and one in ten was off by a factor of 2."}, "notes": ["The crystal is taken as perfectly ordered, and any mixing of its elements on one kind of site, as in a solid solution, would usually lower the conductivity, and greatly if their masses differ widely.", "The conductivity is a mean over directions, for the perfect lattice as it is at 0 K, whether or not that survives to this temperature.", "The force constants were fitted to the forces in 100 randomly displaced supercells, with Born charges found by perturbation theory with r²SCAN.", "The strongest bonds set the cubic forces' share, which says little of a loosely held atom.", "The carriers' medians are weighted by the heat that each mode carries, and that of the free path needn't be the product of the other two. These medians follow whichever modes still carry the heat, so more scattering can raise them.", "The carriers' speed along a direction is only its part that way, and the figures that name no direction are of the mean.", "Branches are counted from the lowest at each wavevector.", "The phonons' mesh has 650 wavevectors, and a listed mode's share of the heat is that of all its equivalent wavevectors together. The modes nearest Γ also stand for the longer waves that the mesh misses, so their shares, and those of the lowest frequencies, depend on the mesh.", "Tunnelling between branches is in the conductivity, and is left out of the shares of the heat and of the medians.", "An element's sites are numbered in the order in which the structure lists them.", "Wavevectors q are in the reciprocal axes of the conventional cell.", "The remaining notes are on the crystal's structure and ground state.", "The gap in r²SCAN is typically 20 to 30% too narrow, by our tests."], "values": {"conductivity_W_per_m_K": 2.6, "conductivity_by_axis_W_per_m_K": {"a": 2.1, "b": 4.0, "c": 1.8}, "principal_conductivities_W_per_m_K": [1.8, 2.1, 4.0], "isotopically_pure_conductivity_W_per_m_K": 2.6, "conductivity_in_100_nm_grains_W_per_m_K": 2.1, "conductivity_by_axis_within_one_100_nm_grain_W_per_m_K": {"a": 1.5, "b": 3.4, "c": 1.4}, "frequency_below_which_heat_is_carried_in_100_nm_grains_cm-1": {"50%": 66, "90%": 164}, "percent_of_heat_by_the_lowest_three_branches_in_100_nm_grains": 43, "lattice_thermal_diffusivity_mm2_per_s": 1.5, "isochoric_heat_capacity_MJ_per_m3_K": 1.76, "heat_carriers": {"median_free_path_nm": 15, "median_speed_km_per_s": 2.0, "median_lifetime_ps": 7.2, "percent_of_heat_capacity_that_carries_half_the_heat": 1.8}, "heat_carriers_along_the_best_direction": {"median_speed_km_per_s": 1.6, "median_lifetime_ps": 5.6, "percent_of_heat_capacity_that_carries_half_the_heat": 2.4}, "heat_carriers_along_the_worst_direction": {"median_speed_km_per_s": 1.5, "median_lifetime_ps": 9.0, "percent_of_heat_capacity_that_carries_half_the_heat": 0.53}, "frequency_below_which_heat_is_carried_cm-1": {"50%": 55, "90%": 142}, "percent_of_heat_by_frequency_cm-1": {"0 to 25": 16, "25 to 50": 30, "50 to 75": 20, "75 to 100": 12, "100 to 125": 8, "125 to 150": 4, "150 to 175": 2, "175 to 200": 1, "200 to 225": 0, "225 to 250": 1, "over 250": 5}, "percent_of_heat_by_branch": {"1": 12, "2": 22, "3": 18, "4": 7, "5": 6, "6": 4, "7 to 42": 30}, "modes_that_carry_the_most_heat": [{"branch": 3, "at": "q = (1/5, 0, −1/5)", "equivalent_wavevectors": 2, "frequency_cm-1": 29, "speed_km_per_s": 4.7, "lifetime_ps": 39, "percent_of_heat": 2.7}, {"branch": 3, "at": "q = (0, 1/13, 0)", "equivalent_wavevectors": 2, "frequency_cm-1": 33, "speed_km_per_s": 4.8, "lifetime_ps": 28, "percent_of_heat": 2.5}, {"branch": 2, "at": "q = (1/5, 0, 0)", "equivalent_wavevectors": 2, "frequency_cm-1": 13, "speed_km_per_s": 2.6, "lifetime_ps": 110, "percent_of_heat": 2.1}, {"branch": 2, "at": "q = (1/5, 1/13, −1/5)", "equivalent_wavevectors": 4, "frequency_cm-1": 22, "speed_km_per_s": 2.5, "lifetime_ps": 52, "percent_of_heat": 2.0}, {"branch": 3, "at": "q = (1/5, 1/13, 0)", "equivalent_wavevectors": 4, "frequency_cm-1": 39, "speed_km_per_s": 4.3, "lifetime_ps": 16, "percent_of_heat": 1.8}, {"branch": 3, "at": "q = (1/5, 0, 0)", "equivalent_wavevectors": 2, "frequency_cm-1": 25, "speed_km_per_s": 4.4, "lifetime_ps": 26, "percent_of_heat": 1.5}, {"branch": 3, "at": "q = (1/5, 1/13, −1/5)", "equivalent_wavevectors": 4, "frequency_cm-1": 40, "speed_km_per_s": 4.3, "lifetime_ps": 12, "percent_of_heat": 1.4}, {"branch": 2, "at": "q = (1/5, 1/13, 0)", "equivalent_wavevectors": 4, "frequency_cm-1": 21, "speed_km_per_s": 2.4, "lifetime_ps": 35, "percent_of_heat": 1.2}], "heat_capacity_weighted_anharmonic_linewidth_percent_of_frequency": 3.0, "cubic_forces_at_classical_thermal_displacements_percent_of_harmonic": 16, "four_phonon_percent_of_heat_carrying_phonons_scattering": 7, "tunnelling_percent_of_conductivity": 10}, "structure": {"cell": {"a": 13.771, "b": 4.002, "c": 12.224, "beta": 118.62}, "sites": [["La", "4i", 0.1158, 0, 0.4491], ["La", "4i", 0.1271, 0, 0.8874], ["La", "4i", 0.3405, 0, 0.7902], ["As", "4i", 0.3749, 0, 0.317], ["O", "4i", 0.0657, 0, 0.2082], ["O", "4i", 0.3114, 0, 0.587], ["O", "4i", 0.3384, 0, 0.9902]], "relaxed_in": "r²SCAN", "starting_structure": "a calculated one from the Open Quantum Materials Database"}, "ground_state": {"method": "r²SCAN", "program": "dft", "energy_above_hull_meV_per_atom": 26, "magnetic_order": "none"}, "notes_on_the_results": {"notes": ["The direction of the lowest principal value lies 6° from the normal to a and b.", "The conductivity would be 8% higher without four-phonon scattering, and 1% lower in the relaxation-time approximation.", "Our own correction for the longest sound waves, which phono3py's mesh samples poorly, gives 9% of the conductivity.", "The grains' walls are taken to scatter every phonon. The conductivity in grains includes 0.27 W/(m K) of tunnelling, which was calculated again with the walls' scattering added to the modes' widths. The values by axis within one grain include tunnelling.", "Tunnelling isn't calculated again for the mean values without four-phonon scattering and with one isotope of each element, but is held at 0.26 W/(m K).", "By the fitted force constants, the lowest optical mode at Γ is 41 cm⁻¹, with 85% of its kinetic energy on La (45% on La3 and 31% on La2) and 12% on As; and the lowest mode of the waves that double the cell, at q = (0, 0, 1/2), is 32 cm⁻¹, moving the atoms mostly along a, with 84% of its kinetic energy on La (42% on La3 and 34% on La2). Under 40 cm⁻¹ the fit can be off by tens of cm⁻¹, and can hide a weak instability. A mode can be low because its atoms are heavy, so these shares needn't show which atom is held most loosely.", "A separate calculation of its harmonic spectrum, by frozen waves, found no imaginary mode at its own wavevectors."]}, "run_times": {"this_property": ["Drawing of randomly displaced supercells: 2 s on 4 vCPUs (AMD EPYC).", "r²SCAN single point, 104 runs: from 10 s (42 atoms, 2×2×2 k-mesh) to 79 s (70 atoms, 24 k-points) on 16 vCPUs, summing to 39 min.", "r²SCAN DFPT permittivity and Born charges with their ground state (14 atoms, 108 k-points, further k-points of its own for the field's response): 2.2 min on 16 vCPUs (AMD EPYC).", "phono3py and FourPhonon, phonon Boltzmann transport with three-phonon scattering and randomly sampled four-phonon processes, after a fit of force constants to given forces (14 atoms, 650 three-phonon q-points): 6.5 min on 16 vCPUs (AMD EPYC).", "Together these used 13 vCPU-hours."]}}